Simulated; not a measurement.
{"formula": "Sc2FeAu", "space_group": "P4/mmm", "property": "Mössbauer parameters", "of": {"nucleus": "197Au"}, "method": {"name": "r²SCAN", "program": "dft", "known_error": "Those of linear gold(I) were 11 to 38% too small, and those of square-planar gold(III) up to 1.9 mm/s off, most of all where the measured one is near zero. These runs use the DFT code's usual PAW data, as the ground state did."}, "notes": ["The hyperfine field rests on the calculated magnetic order, leaves out its orbital and dipolar parts, which can be as large, and isn't given as a value. It has hardly been tested at this nucleus, and may be several times off.", "Spin–orbit coupling is left out, which can move the gradients at and beside Au. In our tests it moved some heavy elements' by next to nothing, and Bi's in Bi₂Se₃ by over half.", "The gradients are those of the magnetic state, whose order, uneven filling of the orbitals or slight distortion can give a site a gradient or an asymmetry that the structure's symmetry forbids.", "The line was fitted to shifts from −1.47 to +2.45 mm/s, so one outside that range may be further off.", "The remaining notes are on the crystal's structure and ground state.", "r²SCAN puts the magnetic metals Cr, Fe and Co too low in energy beside many of their compounds, so one that has been made can seem unstable, most of all where that element is among its competing phases.", "r²SCAN can give a metal moments that are too large, or that the real one lacks, and can choose the wrong order."], "structure": {"cell": {"a": 3.284, "c": 6.607}, "sites": [["Sc", "2g", 0, 0, 0.2329], ["Fe", "1c", 0.5, 0.5, 0], ["Au", "1d", 0.5, 0.5, 0.5]], "relaxed_in": "r²SCAN", "starting_structure": "a calculated one from the Alexandria database"}, "values": {"sites": {"Au": {"isomer_shift_mm_per_s": null, "quadrupole_splitting_mm_per_s": -1.93, "Vzz_1e21_V_per_m2": -18.2, "asymmetry": 0, "Vzz_axis": "along c", "contact_hyperfine_field_T": null}}}, "ground_state": {"method": "r²SCAN", "program": "dft", "energy_above_hull_meV_per_atom": 126, "magnetic_order": "ferromagnetic"}, "notes_on_the_results": {"notes": ["The parameters are for atoms at rest. Velocities are for the γ ray of 77.3 keV. The splitting has the sign of eQVzz, for the ground level's tabulated quadrupole moment Q of +547 mb (Stone, IAEA, INDC(NDS)-0833, 2021).", "At Au the isomer shift comes out as +6.10 mm/s.", "At Au the calculation gives a contact hyperfine field of +42.8 T, counted as positive along the crystal's net spin moment.", "By Löwdin's projections in the DFT code, Au's d orbitals hold 9.61 electrons, and dxy + dx²−y² − (dxz + dyz)/2 − dz² is +0.03, with z along the axis of Vzz. These counts move charge from anions to cations, so they compare only between sites with like neighbours, and to about 0.03 electron. A positive imbalance makes Vzz more positive, but uneven p orbitals, which aren't counted, often outweigh it.", "The isomer shift is against a source in Pt, from the density at the nucleus by a straight line that is fitted to the measured shifts of 12 sites. It misses those by nearly a fifth of their range, so the shift isn't given as a value."]}, "run_times": {"this_property": ["r²SCAN single point with electric field gradients (4 atoms, 13,824 k-points, spin-polarised): 1.7 min on 16 vCPUs (Intel Xeon).", "r²SCAN single point with electric field gradients on a coarser k-mesh as a check (4 atoms, 5,408 k-points, spin-polarised): 1.9 min on 4 vCPUs (Intel Xeon).", "r²SCAN single point (4 atoms, 3,136 k-points, spin-polarised): 2.1 min on 4 vCPUs (AMD EPYC).", "Together these used 43 vCPU-minutes."]}}